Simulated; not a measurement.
{"formula": "TiRh5Zn4", "space_group": "P4/mmm", "property": "optical response and colour of a metal", "method": {"name": "r²SCAN", "program": "dft", "known_error": "In our tests on 21 metals, its reflectance near 633 nm missed the measured one by 4 percentage points in the median, but by 19 to 28 in copper, TiN and AuAl₂, and in an earlier test by 38 in VN."}, "notes": ["The spectrum is that of independent particles, without local fields or spin–orbit coupling. The free electrons' damping isn't calculated, but taken as 0.1 eV. The transitions between bands are smeared by 0.1 eV, and their lifetimes, which would smooth peaks and dips, are left out.", "A reflectance is a flat surface's at normal incidence, and the colour is that of its mirror reflection in daylight. They and ε are means over polarisations. The film is free-standing and has that mean ε, and the sunlight is AM1.5G. The sphere is far smaller than the wavelength, and a value for a range is a mean over photon energy.", "The lowest plasmon is taken as the first energy at which ε₁ rises through zero with an ε₂ under 2, or under 5 if that zero is sharp. The strongest peak of energy loss can lie far higher. Over 8 eV ε₁ often grazes zero, so the plasmon can be many eV wide, and another zero could have counted. Its energy hasn't been tested against measurement."], "structure": {"cell": {"a": 3.031, "c": 14.773}, "sites": [["Ti", "1a", 0, 0, 0], ["Rh", "1d", 0.5, 0.5, 0.5], ["Rh", "2h", 0.5, 0.5, 0.1001], ["Rh", "2h", 0.5, 0.5, 0.3004], ["Zn", "2g", 0, 0, 0.2054], ["Zn", "2g", 0, 0, 0.4013]], "relaxed_in": "r²SCAN", "starting_structure": "a calculated one from the Alexandria database"}, "values": {"unscreened_plasma_energy_of_free_electrons_eV": 4.94, "least_unscreened_plasma_energy_over_polarisations_eV": 4.15, "polarisation_of_plasmon_and_onset": "across c", "lowest_plasmon_eV": 12.71, "interband_onset_eV": null, "reflectance_percent": {"450 nm": 49, "550 nm": 51, "633 nm": 50, "650 nm": 50}, "permittivity_at_633_nm": {"ε1": 2.5, "ε2": 18}, "interband_ε2": {"0.5 eV": 66, "0.75 eV": 39, "1 eV": 26, "1.25 eV": 19, "1.5 eV": 18, "2 eV": 18, "3 eV": 17, "5 eV": 7.8}, "colour_CIELAB": {"L*": 76, "a*": -1, "b*": 1, "C*": 1}, "sunlight_absorbed_by_an_opaque_piece_percent": 41, "daylight_through_a_10_nm_film_percent": 24, "width_of_hyperbolic_range_eV": 0.0, "absorption_of_a_small_sphere_in_water_um2_per_um3": {"400 to 700 nm": 14, "700 to 1350 nm": 6.7}, "mean_interband_ε2_from_800_to_2500_nm": 30}, "ground_state": {"method": "r²SCAN", "program": "dft", "energy_above_hull_meV_per_atom": 38, "magnetic_order": "none"}, "notes_on_the_results": {"notes": ["The free electrons' plasma energy is 4.94 eV (5.3 across c and 4.1 along c). The plasmon is given for light polarised across c, where the crystal conducts best. That polarisation's ε₁ first rises through zero at 1.65 eV, but with an ε₂ of 18 that is too damped to count as a plasmon. The lowest zero that is sharp, or has little loss, is the plasmon at 12.71 eV.", "For light polarised across c, the ε₂ of the transitions between bands is already over 1 at 0.3 eV, the lowest energy that is looked at, so no onset is given. A clear window, in which it stays under 1 just above the plasmon, is looked for only where the plasmon lies under 5 eV.", "At 633 nm, depending on the polarisation, it reflects 51% across c and 47% along c, a contrast of 4 points.", "The absorption of a small sphere of it in water has no strong, clear peak between 0.5 and 5 eV, but rises to 66 μm² per μm³ by 5 eV. The sphere's plasmon needs ε₁ near −3.5 and a small ε₂.", "From 3.36 eV to 3.91 eV, ε₁ is negative for one polarisation and positive for another, and that is the widest of several such stretches. But to count as hyperbolic it has to be larger in size than ε₂ in both, and no such range is 0.05 eV wide. Within that stretch it comes nearest at 3.76 eV, where ε is −2.6 + 12i across c and 2.6 + 13i along c."]}, "run_times": {"this_property": ["r²SCAN single point with independent-particle optics (10 atoms, 392 k-points, 147 bands, k·p interpolation between the k-points): 91 s on 4 vCPUs (AMD EPYC)."]}}